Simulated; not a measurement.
{"formula": "KBaAsO4", "space_group": "Pnma", "property": "relaxed structure and formation energy", "method": {"name": "r²SCAN", "program": "dft", "known_error": "On oxides and halides in our tests, it missed measured formation enthalpies by 0.07 eV per atom and volumes by 1% on average. Its competing phases and elements may have used any of our builds. Put on one zero, their energies agreed within 0.13 meV per atom in nine of ten, but about one magnetic run in fifty ended in another state."}, "notes": ["A learned potential took the relaxation's first steps, and DFT finished it. No distortion of lower symmetry was looked for, except any that an order of spins or orbitals brings, so the crystal may be unstable against one.", "The hull is built from a list of measured and predicted phases of these elements, in the same method. Most of those were relaxed by a learned potential and then loosely by DFT, which in a few left the potential's cell as it was.", "A label such as O1 counts that element's sites, in the structure's order.", "The formation energy is relative to bcc K, bcc Ba, black As (not its usual form) and O₂ molecules.", "Our list of phases has no other structure of this formula, so none was compared.", "The gap in r²SCAN is typically 20 to 30% too narrow, by our tests."], "structure": {"cell": {"a": 7.787, "b": 5.875, "c": 10.334}, "sites": [["K", "4c", 0.1635, 0.25, 0.0796], ["Ba", "4c", 0.4947, 0.25, 0.8021], ["As", "4c", 0.229, 0.25, 0.4184], ["O", "4c", 0.0116, 0.25, 0.4224], ["O", "4c", 0.3087, 0.25, 0.5716], ["O", "8d", 0.2022, 0.5131, 0.8413]], "relaxed_in": "r²SCAN", "before_relaxation": {"source": "a calculated one from the Materials Project", "space_group": "Pnma", "cell": {"a": 7.924, "b": 5.994, "c": 10.485}, "sites": [["K", "4c", 0.166, 0.25, 0.0807], ["Ba", "4c", 0.4954, 0.25, 0.8016], ["As", "4c", 0.2293, 0.25, 0.4182], ["O", "4c", 0.0116, 0.25, 0.4238], ["O", "4c", 0.3085, 0.25, 0.5723], ["O", "8d", 0.2031, 0.5131, 0.8403]]}}, "values": {"formation_energy_eV_per_atom": -2.3, "energy_above_hull_meV_per_atom": 0, "cohesive_energy_eV_per_atom": 4.75, "band_gap_eV": 4.95, "gap_is_direct": true, "least_direct_gap_eV": 4.95, "density_g_per_cm3": 4.43, "volume_Å3_per_atom": 16.88, "magnetic_order": "none", "dimensions_of_bonding": 3, "is_polar": false, "nearest_neighbours_Å": {"As–O": 1.69, "Ba–O": 2.68, "K–O": 2.71}, "neighbours": {"K": "10 O at 2.71 to 3.27 Å [1 more O at 3.73 Å]", "Ba": "9 O at 2.68 to 3.19 Å", "As": "4 O (3 at 1.69 and 1 at 1.70 Å) [AsO₄ tetrahedron]", "O1": "1 As at 1.69 Å, 1 K at 2.71 Å and 3 Ba (1 at 2.85 and 2 at 3.19 Å)", "O2": "1 As at 1.70 Å, 2 Ba at 2.77 and 2.79 Å and 3 K (2 at 2.95 and 1 at 3.17 Å)", "O3": "1 As at 1.69 Å, 2 Ba at 2.68 and 2.78 Å and 3 K (1 at 2.92, 1 at 3.22 and 1 at 3.27 Å)"}, "shortest_distances_of_other_pairs_Å": {"K–As": 3.38, "Ba–As": 3.42, "K–Ba": 3.86}, "lowest_mixture_of_other_formulas": [{"formula": "Ba3(AsO4)2", "space_group": "R-3m", "share_of_atoms": 0.619, "formation_energy_eV_per_atom": -2.524, "structure_is_from": "the Materials Project"}, {"formula": "K3AsO4", "space_group": "Pnma", "share_of_atoms": 0.381, "formation_energy_eV_per_atom": -1.88, "structure_is_by_analogy": true}], "energy_above_that_mixture_meV_per_atom": -21}, "notes_on_the_results": {"notes": ["Through its 9 O, Ba shares faces with 2 Ba, edges with 2 Ba and 3 As, and corners with 2 Ba and 3 As. Through its 4 O, As shares edges with 3 Ba, and corners with 3 Ba. That count leaves out K.", "The relaxed crystal is itself among the listed phases, one from the Materials Project, and the Materials Project or the COD lists a sample in its space group.", "No moments survive from a start with parallel spins.", "The band gap is direct, at Γ."]}, "run_times": {"relaxation_and_ground_state": ["The learned potential PET-MAD, first guess at the structure, which DFT may not use (28 atoms): 14 s on 4 vCPUs (Intel Xeon).", "r²SCAN single point (28 atoms, 24 k-points, spin-polarised): 37 s on 4 vCPUs (AMD EPYC).", "r²SCAN single point (28 atoms, 90 k-points): 13 s on 16 vCPUs (AMD EPYC).", "r²SCAN relaxation (28 atoms, 24 k-points, 5 steps): 9 s on 16 vCPUs (AMD EPYC).", "r²SCAN single point with band energies, 2 runs (28 atoms, 24 k-points): 15 s (bands at 18 k-points) and 16 s (bands at 57 k-points) on 16 vCPUs (AMD EPYC).", "Together these used 18 vCPU-minutes."]}}